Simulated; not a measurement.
{"formula": "Y3AgIn5", "space_group": "P-62m", "property": "electric field gradients and quadrupole couplings", "method": {"name": "r²SCAN", "program": "dft", "known_error": "In our tests on 74 crystals, 83 quadrupole couplings of various elements lay typically 10% from the measured ones, and within 25% four times in five, though small ones can be far off."}, "notes": ["The gradients are for atoms at rest. Vzz is the tensor's principal value of largest size. A coupling is the size of eQVzz/h, for the isotope's tabulated quadrupole moment Q (Stone, IAEA, INDC(NDS)-0833, 2021). A site's number counts its element's sites in the structure's order.", "Spin–orbit coupling is left out, which can move the gradients at and beside In. In our tests it moved some heavy elements' by next to nothing, and Bi's in Bi₂Se₃ by over half."], "caution": "Some of these results are doubtful; see the notes after them.", "structure": {"cell": {"a": 7.538, "c": 4.513}, "sites": [["Y", "3f", 0.4089, 0, 0], ["Ag", "1a", 0, 0, 0], ["In", "2d", "1/3", "2/3", 0.5], ["In", "3g", 0.7561, 0, 0.5]], "relaxed_in": "r²SCAN", "starting_structure": "a guess, made by putting other elements into another crystal's structure, and relaxing or resizing it with learned potentials"}, "values": {"sites": {"Y": {"Vzz_1e21_V_per_m2": -3.99, "asymmetry": 0.27}, "Ag": {"Vzz_1e21_V_per_m2": -2.37, "asymmetry": 0.0}, "In1": {"Vzz_1e21_V_per_m2": -13.4, "asymmetry": 0.0, "Vzz_axis": "along c", "isotope": "115In", "quadrupole_coupling_size_MHz": 250, "highest_NQR_line_MHz": 41.7}, "In2": {"Vzz_1e21_V_per_m2": 5.65, "asymmetry": 0.96, "Vzz_axis": "at right angles to c", "isotope": "115In", "quadrupole_coupling_size_MHz": 105, "highest_NQR_line_MHz": 16.2}}}, "ground_state": {"method": "r²SCAN", "program": "dft", "energy_above_hull_meV_per_atom": 10, "magnetic_order": "none"}, "notes_on_the_results": {"notes": ["By Löwdin's projections, In1's p orbital along the axis of Vzz holds 0.99 electrons, and the two across it 0.75 each on average; In2's p orbital along the axis of Vzz holds 0.70 electrons, and the two across it 0.84 each on average. These counts move charge from anions to cations, so they compare only between sites with like neighbours, and to about 0.03 electron. In our tests such counts followed large changes of a gradient, but not always those of about 10%.", "At Y and Ag, a coarser mesh of k-points may change the gradient by up to a quarter, or by 0.04 × 10²¹ V/m² where it is small.", "Where the asymmetry is near 1, Vzz's sign and axis say little."]}, "run_times": {"this_property": ["r²SCAN single point with electric field gradients (9 atoms, 2,178 k-points): 21 s on 16 vCPUs (AMD EPYC).", "r²SCAN single point with electric field gradients (9 atoms, 1,134 k-points): 37 s on 4 vCPUs (AMD EPYC).", "r²SCAN single point (9 atoms, 539 k-points): 38 s on 4 vCPUs (AMD EPYC).", "Together these used 11 vCPU-minutes."]}}